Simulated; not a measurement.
{"formula": "CaCu4As2", "space_group": "R-3m", "property": "relaxed structure and formation energy", "method": {"name": "r²SCAN", "program": "dft", "known_error": "On compounds other than oxides and halides in our tests, it missed measured formation enthalpies by 0.06 eV per atom and volumes by 1.6% on average. Its competing phases and elements may have used any of our builds. Put on one zero, their energies agreed within 0.13 meV per atom in nine of ten, but about one magnetic run in fifty ended in another state."}, "notes": ["A learned potential took the relaxation's first steps, and DFT finished it. No distortion of lower symmetry was looked for, except any that an order of spins or orbitals brings, so the crystal may be unstable against one.", "The hull is built from a list of measured and predicted phases of these elements, in the same method. Most of those were relaxed by a learned potential and then loosely by DFT, which in a few left the potential's cell as it was.", "In our tests the cohesive energies of 22 transition metals missed by 0.4 eV per atom on average, and a compound carries its elements' errors in proportion.", "The states at the Fermi level are averaged over about 0.1 eV.", "A label such as Cu1 counts that element's sites, in the structure's order.", "The formation energy is relative to fcc Ca, fcc Cu and black As (not its usual form).", "A real form can lie above another if it is made at high pressure or temperature. DFT can also misrank two forms, as r²SCAN puts rutile above anatase, and hcp Co above bcc."], "values": {"formation_energy_eV_per_atom": -0.407, "energy_above_hull_meV_per_atom": 15, "cohesive_energy_eV_per_atom": 3.75, "band_gap_eV": 0.0, "states_at_fermi_level_per_eV_per_atom": 0.19, "unenhanced_sommerfeld_coefficient_mJ_per_K2_per_mol_of_atoms": 0.44, "density_g_per_cm3": 6.65, "volume_Å3_per_atom": 15.85, "magnetic_order": "none", "dimensions_of_bonding": 3, "is_polar": false, "nearest_neighbours_Å": {"Cu–As": 2.43, "Ca–As": 3.0}, "neighbours": {"Ca": "6 As at 3.00 Å [CaAs₆ octahedron, angles 87 to 93°]", "Cu1": "4 As (1 at 2.43 and 3 at 2.78 Å) and 6 Cu (3 at 2.54 and 3 at 2.57 Å) [CuAs₄ tetrahedron, uneven bonds, angles 95 to 121°]", "Cu2": "3 As at 2.44 Å and 4 Cu (3 at 2.54 and 1 at 2.78 Å)", "As": "7 Cu (1 at 2.43, 3 at 2.44 and 3 at 2.78 Å) and 3 Ca at 3.00 Å"}, "shortest_distances_of_other_pairs_Å": {"Ca–Cu": 3.28}, "lowest_mixture_of_other_formulas": [{"formula": "Ca2Cu3As4", "space_group": "C222", "share_of_atoms": 0.643, "formation_energy_eV_per_atom": -0.649, "structure_is_from": "our own calculations"}, {"formula": "Cu", "share_of_atoms": 0.357}], "energy_above_that_mixture_meV_per_atom": 10}, "structure": {"cell": {"a": 4.119, "c": 22.651}, "sites": [["Ca", "3a", 0, 0, 0], ["Cu", "6c", 0, 0, 0.1449], ["Cu", "6c", 0, 0, 0.4386], ["As", "6c", 0, 0, 0.2523]], "relaxed_in": "r²SCAN", "before_relaxation": {"source": "a calculated one from the Materials Project", "space_group": "R-3m", "cell": {"a": 4.12, "c": 22.66}, "sites": [["Ca", "3a", 0, 0, 0], ["Cu", "6c", 0, 0, 0.1445], ["Cu", "6c", 0, 0, 0.4387], ["As", "6c", 0, 0, 0.2522]]}}, "notes_on_the_results": {"notes": ["Through its 6 As, Ca shares faces with 2 Cu, edges with 6 Ca and 6 Cu, and corners with 24 Cu. Through its 4 As, Cu1 shares a face with 1 Ca, edges with 6 Cu, and corners with 9 Ca and 12 Cu (Cu–As–Cu 77 to 136°). Through its 3 As, Cu2 shares edges with 3 Ca and 3 Cu, and corners with 3 Ca and 12 Cu (Cu–As–Cu 77 to 136°).", "The crystal lies 15 meV per atom above another structure of this formula, one built by analogy with a form of CaCu₄P₂, in space group P4_2/mnm. That structure has a formation energy of −0.422 eV per atom and 15.5 Å³ per atom, and is listed with 14 atoms in its primitive cell. On its own mesh of k-points, that structure's gap is zero in r²SCAN.", "The relaxed crystal is itself among the listed phases, one from the Materials Project, and the Materials Project or the COD lists a sample in its space group.", "No lower state came from starting with parallel spins.", "Its electrons could fill whole bands, but these overlap the next by at least 0.89 eV."]}, "run_times": {"relaxation_and_ground_state": ["r²SCAN single point, 5 runs (7 atoms): from 7 s (100 k-points, spin-polarised) to 13 s (864 k-points) on 4 vCPUs (AMD EPYC), summing to 42 s.", "r²SCAN relaxation (7 atoms, 392 k-points, 5 steps): 11 s on 4 vCPUs (AMD EPYC).", "r²SCAN single point with band energies (7 atoms, 400 k-points, bands at 213 k-points): 18 s on 4 vCPUs (AMD EPYC).", "Together these used 4.7 vCPU-minutes."]}}